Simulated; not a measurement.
{"step": "CoCp(CO)2* → Co(cyclo[CCHCHCHCH])(CO)2* + H*", "covered_by": "Co*, 9 in the cell, or 6.1 a nm²", "abbreviations": {"Cp": "cyclopentadienyl, C5H5"}, "face": "CoSi₂(111)", "about": "Part of a network of reactions for the thermal atomic layer deposition of CoSi2 on itself. The slab was cut from the crystal at rev-vdW-DF2's lattice (a = 5.349 Å), and is 10.7 Å thick, with its lowest 50% of atoms held and Si outermost. In rev-vdW-DF2 it had the lowest surface energy of 18 endings of 9 low-index faces that aren't polar, each in its smallest cell, at chemical potentials midway between those of the film's equilibria with its two neighbouring solids. In rev-vdW-DF2's tests of this slab with Cl, CO and an adatom, a finer k-mesh than the energies' moved an energy of adsorption by up to 0.02 eV (1.6%), a wider cell (where the site was the same) by 0.01 eV (1.2%), and more held layers by 0.09 eV (7.5%), where the percentages are of those energies' mean size.", "method": "Plane-wave PAW DFT in our DFT code. rev-vdW-DF2 made the structures and vibrations, from starts that learned potentials proposed, and r²SCAN+rVV10, optB88-vdW and RPBE are single points on those structures. optB88-vdW is close kin to rev-vdW-DF2, so their agreement shows little. RPBE has no dispersion, so it binds large fragments too weakly, to the slab and to each other. A star marks what is adsorbed. Energies are electronic, with no zero-point energy unless they say so. PET-MAD ran with D3 dispersion. The slab is Co48Si96, with its lowest 72 atoms held, in a cell of 1.49 nm² by 30 Å, with a dipole correction. Its k-mesh is 2×2 shifted for structures and 3×3 shifted for energies, which are extrapolated from a Gaussian smearing of 0.2 eV. Each energy had a search for lower electronic states. rev-vdW-DF2's also tested for a magnet, and the other methods have spin only where it found one. But r²SCAN+rVV10, which favours magnets, was tried with spin on this layer in any case. In a bond or a structure the slab's atoms are marked (s) and the layer's (l), and z is from the slab's highest atom under the layer alone. Atoms count as bonded within 1.22 times the sum of their covalent radii plus 0.1 Å, and hollows of different stacking aren't told apart. Wavenumbers are with the slab held still, so by the reduced mass the stretch of a bond to one of its atoms is too low, by up to about half where that atom is much the lighter. The layer is held still too, so the stretch of a heavy atom's bond to one of its light atoms can be several times too low. The layer serves as the surface. Its atoms stay near their places in the lowest arrangement found in which all touch the slab, and none of the slab's moves by over about 1.8 Å. Each energy is taken against that layer alone. Whatever the equation names is added to the whole layer. Whether such a layer would form, or last at a process's temperature, isn't tested here. Each reactant and product is at its lowest found, in a cell of its own with the whole layer.", "the_layer_alone_in_rev-vdW-DF2": {"copies_by_their_bonds": {"Co to 3 Co and 4 Si": 9}}, "search": "The learned potential PET-MAD began 18 scans and 40 guesses with the bonds half made, and refined the lowest. DFT tried 1 of its lowest paths, and a lower one may exist. Moves between sites are taken to be faster than the step.", "known_errors": ["Against 15 barriers of small molecules on Ru, Rh, Ir and NiAl, derived from measurements (three are those of functionals that match molecular beams, one of them RPBE), the mean absolute error was 0.41 eV (46% of the mean size) in rev-vdW-DF2, 0.50 (55%) in r²SCAN+rVV10, 0.35 (39%) in optB88-vdW and 0.16 (18%) in RPBE. On average rev-vdW-DF2 put the 7 from the gas 0.56 eV (77%) too low, the 5 splittings on the surface 0.29 eV (31%) too low and the 3 recombinations 0.28 eV (22%) too high. In rev-vdW-DF2, 29 differences between them of over 0.2 eV (0.87 on average) were 58% off, and 86% had the right sign. So rev-vdW-DF2 missed our pass mark (0.2 eV and 25%, with differences under 50% off and 85% right in sign). RPBE met it. Trends between faces are barely tested. No measured case had a halogen, a precursor or a large ligand, or was on Mo or a silicide.", "In all 26 whole reactions that were checked against tabulated enthalpies (of metal halides, carbonyls and RuO₄), all four methods put the way from the gaseous precursor to the film too far uphill, by a mean 1.6 to 1.9 eV a molecule (47% to 57% of the mean size). Their spread doesn't show this error, and how it's shared among the steps is unknown.", "That check is of clean faces. Among spectators only two values were checked, water's binding among O on Ru and CO's barrier to burning among O on Rh (with 0.44 of a layer, against the measured 0.5), and the mean absolute error was 0.18 eV (20% of the mean size) in rev-vdW-DF2, 0.33 (37%) in r²SCAN+rVV10, 0.18 (21%) in optB88-vdW and 0.27 (30%) in RPBE. These are too few for a pass.", "A lower arrangement may exist. A fragment that is no step's reactant has seldom had such a start.", "Of 161 random states and tops on covered faces, a search twice as long from another seed found one lower by over 0.1 eV for 29 (18%), by 1.12 eV at most, and only a higher one for 25. It found one for 1 of the 2 that had none.", "In 14 random cases with no spin in the narrower cells, VASP's r²SCAN+rVV10 gave the saddles' heights over their two ends within 0.008 eV of this program's on average (1.0% of their mean size), and 0.04 eV at worst."], "outcome": "The top is a saddle that was converged on DFT's forces, with a negative curvature along its mode. DFT relaxations from its two sides gave the structures before and after it. Those could stop at 0.05 eV/Å, so either may be a shelf and no true minimum.", "top_above_the_reactants_eV": {"covered": {"rev-vdW-DF2": 0.73, "r²SCAN+rVV10": 0.4, "optB88-vdW": 0.74, "RPBE": 0.62, "range": "0.34 eV, 55% of their mean size (0.34 eV without RPBE)"}, "clean": {"rev-vdW-DF2": 0.79, "r²SCAN+rVV10": 0.64, "optB88-vdW": 0.96, "RPBE": 1.02}}, "top_above_the_free_molecule_eV": {"covered": {"rev-vdW-DF2": -2.4, "r²SCAN+rVV10": -2.56, "optB88-vdW": -2.31, "RPBE": -0.71, "range": "1.85 eV, 93% of their mean size (0.25 eV without RPBE)", "signs": "agree"}, "clean": {"rev-vdW-DF2": -0.53, "r²SCAN+rVV10": -0.98, "optB88-vdW": -0.36, "RPBE": 1.07}}, "rise_of_the_top_from_the_clean_face_eV": {"rev-vdW-DF2": -1.87, "r²SCAN+rVV10": -1.58, "optB88-vdW": -1.94, "RPBE": -1.78, "range": "0.36 eV, 20% of their mean size (0.36 eV without RPBE)", "signs": "agree"}, "rates": {"about": "By transition-state theory, at kT/h over the highest in free energy of the top and the two sides, with no tunnelling, diffusion or count of equivalent paths. Where two fragments meet, a constant is per site, and is to be multiplied by both coverages. The adsorbate's atoms vibrate harmonically on a rigid slab, with imaginary modes and those under 50 cm⁻¹ raised to that, which understates the entropy of what is loosely bound. They leave out the layer's own vibrations and the entropy of its arrangements. The products apart have no energy here, so no rise to them is counted.", "°C": [200, 300, 400], "forward": {"rev-vdW-DF2_zero_point_change_to_the_top_eV": -0.12, "rev-vdW-DF2_prefactor_over_the_top_at_300_°C_per_s": "3.4e+12", "log10_rate_constant_per_s": {"rev-vdW-DF2": [6.0, 7.2, 8.0], "r²SCAN+rVV10": [9.6, 10.1, 10.5], "optB88-vdW": [5.9, 7.1, 8.0], "RPBE": [7.2, 8.2, 8.8], "range": [3.7, 3.0, 2.5], "range_without_RPBE": [3.7, 3.0, 2.5]}}, "from_the_gas": {"about": "Of an ideal gas that is trapped at every collision, and then either leaves or takes this step, on 15 sites a nm².", "collisions_per_site_and_s_at_10_Pa": [6000.0, 5500.0, 5000.0], "log10_chance_per_collision": {"rev-vdW-DF2": [0.0, 0.0, 0.0], "r²SCAN+rVV10": [0.0, 0.0, 0.0], "optB88-vdW": [0.0, 0.0, 0.0], "RPBE": [0.0, 0.0, -0.2], "range": [0.0, 0.0, 0.2], "range_without_RPBE": [0.0, 0.0, 0.0]}}}, "in_rev-vdW-DF2": {"apart": {"CoCp(CO)2*": "Co to 4 Co; C to 1 Co (×4)"}, "along_the_path": {"before": {"eV_against_the_top_on_the_structures_mesh": -0.5, "parting_C6–H7_Å": 1.11, "bonded": "Co to 2 Co and 1 Si; C to 1 Co (×3)"}, "top": {"eV_against_the_top_on_the_structures_mesh": 0.0, "parting_C6–H7_Å": 1.63, "bonded": "Co to 2 Co and 1 Si; C to 1 Co (×3); H to 1 Co"}, "after": {"eV_against_the_top_on_the_structures_mesh": -0.18, "parting_C6–H7_Å": 2.69, "bonded": "Co to 2 Co and 1 Si; C to 1 Co and 1 Si; H to 2 Co; C to 1 Co (×2)"}}, "at_the_top": {"bonds_to_the_slab_Å": {"Co1–Si(s)": [2.29], "Co1–Co(l)": [2.53, 2.53], "C6–Co(l)": [1.94], "H7–Co(l)": [1.5], "C12–Co(l)": [1.89], "C14–Co(l)": [1.89]}, "own_bonds_Å": {"Co1–C2": 2.08, "Co1–C4": 2.08, "C2–C4": 1.44, "Co1–C6": 2.14, "C4–C6": 1.44, "Co1–C8": 2.08, "C6–C8": 1.44, "Co1–C10": 2.08, "C2–C10": 1.42, "C8–C10": 1.44, "Co1–C12": 1.92, "C12–O13": 1.18, "Co1–C14": 1.92, "C14–O15": 1.18}, "bader_charge_e": -0.66, "bader_charges_e": {"Co1": 0.47, "C2": -0.09, "C4": -0.1, "C6": -0.22, "C8": -0.1, "C10": -0.09, "C12": 0.71, "O13": -1.1, "C14": 0.71, "O15": -1.1}, "work_function_eV": {"the_layer_alone": 4.77, "with_it": 4.62}, "wavenumbers_cm-1": "600i 58 75 81 110 163 181 191 227 231 247 292 297 352 369 384 399 400 471 475 525 558 598 812 814 831 843 860 899 1001 1010 1046 1107 1171 1276 1324 1353 1410 1775 1800 1897 3126 3129 3141 3154", "structure_Å": "Co1 0.00 0.00 2.10; C2 -0.80 0.71 3.88; H3 -0.27 1.36 4.58; C4 -1.61 1.15 2.77; H5 -1.77 2.18 2.48; C6 -2.14 0.00 2.07; H7 -3.72 -0.01 1.68; C8 -1.61 -1.14 2.77; H9 -1.78 -2.18 2.49; C10 -0.81 -0.70 3.88; H11 -0.27 -1.35 4.58; C12 1.32 1.39 2.06; O13 2.11 1.83 2.83; C14 1.31 -1.40 2.07; O15 2.09 -1.85 2.83; Si(s) -0.80 0.00 -0.05; Co(l) 0.54 1.79 0.39; Co(l) 0.54 -1.79 0.38; Co(l) -3.03 0.00 0.35"}}, "doubts": ["Some of these results are doubtful; see the notes after them."], "notes_on_the_results": {"doubts": ["CoCp(CO)2* has a moment in r²SCAN+rVV10 that differs from rev-vdW-DF2's by over 2 μB, so that energy may include the slab's own magnetism.", "In rev-vdW-DF2 1 of 4 starts of CoCp(CO)2* didn't stay as they were. The lowest of those became CoCp(CO)* + CO*, 0.15 eV above the given state, which may be short-lived.", "On PET-MAD 31 of 112 starts of CoCp(CO)2* broke up, so it may split as it lands. Its state is only the lowest that stayed whole.", "The top has a moment in r²SCAN+rVV10 that differs from rev-vdW-DF2's by over 2 μB, so that energy may include the slab's own magnetism.", "The layer alone has a moment in r²SCAN+rVV10 that differs from rev-vdW-DF2's by over 2 μB, so that energy may include the slab's own magnetism."]}, "run_times": ["a search for a fragment's layers with the learned potential PET-MAD (179 atoms): 6,278 s on 16 vCPUs (AMD EPYC).", "anneals by molecular dynamics, and relaxations with a learned potential, and not DFT (153 atoms): 101 s on one shared H100.", "relaxations with a learned potential, and not DFT (153 atoms): 1 s on one shared H100.", "rev-vdW-DF2 relaxation of a slab in our DFT code, 4 runs (153 atoms): 255 to 503 s each on 16 vCPUs (AMD EPYC, Intel Xeon).", "rev-vdW-DF2 single point on a slab in our DFT code, with a search for lower electronic states, 4 runs (153 to 168 atoms): 82 to 1,582 s each on 16 vCPUs (AMD EPYC, Intel Xeon).", "a search for a fragment's poses with the learned potential PET-MAD (168 atoms): 4,061 s on 16 vCPUs (Intel Xeon).", "a search for a step's saddles with the learned potential PET-MAD (168 atoms): 2,949 s on 16 vCPUs (Intel Xeon).", "rev-vdW-DF2 search for a saddle and its ends in our DFT code, with the learned potential PET-MAD choosing the steps (168 atoms): 2,808 s on 16 vCPUs (Intel Xeon).", "r²SCAN+rVV10 single point on a slab in our DFT code, with a search for lower electronic states, 2 runs (153 to 168 atoms): 297 to 542 s each on 16 vCPUs (AMD EPYC, Intel Xeon).", "optB88-vdW single point on a slab in our DFT code, with a search for lower electronic states, 2 runs (153 to 168 atoms): 155 to 361 s each on 16 vCPUs (AMD EPYC, Intel Xeon).", "RPBE single point on a slab in our DFT code, with a search for lower electronic states, 2 runs (153 to 168 atoms): 93 to 279 s each on 16 vCPUs (AMD EPYC, Intel Xeon).", "r²SCAN+rVV10 single point on a slab in our DFT code, with a search for lower electronic states, 2 runs (153 to 168 atoms): 686 to 3,675 s each on 32 vCPUs (AMD EPYC, Intel Xeon).", "rev-vdW-DF2 force constants of an adsorbate by finite differences in our DFT code, 3 runs (168 atoms): 917 to 2,953 s each on 16 vCPUs (AMD EPYC, Intel Xeon)."]}